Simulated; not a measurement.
{"step": "IrO(acac)* → Ir(acac)* + O*", "abbreviations": {"acac": "acetylacetonate, C5H7O2"}, "face": "Ir(111)", "about": "Part of a network of reactions for the thermal atomic layer deposition of Ir on itself. The slab was cut from the crystal at rev-vdW-DF2's lattice (a = 3.859 Å), and is 11.1 Å thick, with its lowest 67% of atoms held. In rev-vdW-DF2's tests of this slab with Cl, CO and an adatom, a finer k-mesh than the energies' moved an energy of adsorption by up to 0.02 eV (1.0%), a wider cell (where the site was the same) by 0.05 eV (2.3%), and more held layers by 0.06 eV (2.9%), where the percentages are of those energies' mean size.", "method": "Plane-wave PAW DFT in our DFT code. rev-vdW-DF2 made the structures and vibrations, from starts that learned potentials proposed, and r²SCAN+rVV10, optB88-vdW and RPBE are single points on those structures. optB88-vdW is close kin to rev-vdW-DF2, so their agreement shows little, and RPBE has no dispersion, so it binds large fragments too weakly. A star marks what is adsorbed. Each fragment is alone in its cell on a clean face, where a film that grows is crowded and rough. Energies are electronic, with no zero-point energy unless they say so. The slab is Ir96, with its lowest 64 atoms held, in a cell of 1.03 nm² by 30 Å, with a dipole correction. Its k-mesh is 2×2 shifted for structures and 3×3 shifted for energies, which are extrapolated from a Gaussian smearing of 0.2 eV. Each energy had a search for lower electronic states. rev-vdW-DF2's also tested for a magnet, and the other methods have spin only where it found one. Wavenumbers are with the slab held still, so by the reduced mass the stretch of a bond to one of its atoms is too low, by up to about half where that atom is much the lighter. Reactants and products are each at their lowest found, and apart, from runs that aren't among those timed here. Atoms count as bonded within 1.22 times the sum of their covalent radii plus 0.1 Å, and hollows of different stacking aren't told apart.", "search": "The learned potential PET-MAD began 18 scans and 40 guesses with the bonds half made, and refined the lowest, which it also tried at 24 other places. DFT tried 3 of the lowest paths, and a lower one may exist. Moves between sites and conformers are taken to be faster than the step. One calculator jumped between all these structures, which is the likely cause of any warning on its trajectory's energy.", "known_errors": ["Against 15 barriers of small molecules on Ru, Rh, Ir and NiAl, derived from measurements (three are those of functionals that match molecular beams, one of them RPBE), the mean absolute error was 0.41 eV (46% of the mean size) in rev-vdW-DF2, 0.50 (55%) in r²SCAN+rVV10, 0.35 (39%) in optB88-vdW and 0.16 (18%) in RPBE. On average rev-vdW-DF2 put the 7 from the gas 0.56 eV (77%) too low, the 5 splittings on the surface 0.29 eV (31%) too low and the 3 recombinations 0.28 eV (22%) too high. In rev-vdW-DF2, 29 differences between them of over 0.2 eV (0.87 on average) were 58% off, and 86% had the right sign. So rev-vdW-DF2 missed our pass mark (0.2 eV and 25%, with differences under 50% off and 85% right in sign). RPBE met it. Trends between faces are barely tested. No measured case had a halogen, a precursor or a large ligand, or was on Mo or a silicide.", "In all 26 whole reactions that were checked against tabulated enthalpies (of metal halides, carbonyls and RuO₄), all four methods put the way from the gaseous precursor to the film too far uphill, by a mean 1.6 to 1.9 eV a molecule (47% to 57% of the mean size). Their spread doesn't show this error, and how it's shared among the steps is unknown.", "A random 162 steps were searched again on PET-MAD alone, about three times as hard and from another seed. In rev-vdW-DF2 its top was over 0.1 eV lower (about 14% of a typical barrier) in 24, and that much higher in 11. Only 10 of the lower ones were converged saddles that lead to the products, and those were at most 0.5 eV lower.", "As a test of the program alone, VASP made r²SCAN+rVV10 single points on the same structures for 1099 steps of smaller fragments without spin. Its barriers differed from our DFT code's by a mean 0.004 eV (0.6% of their mean size), and by at most 0.03."], "outcome": "The top is a saddle that was converged on DFT's forces, with a negative curvature along its mode. DFT relaxations from its two sides gave the structures before and after it. Those could stop at 0.05 eV/Å, so either may be a shelf and no true minimum.", "top_above_the_reactants_eV": {"rev-vdW-DF2": 0.59, "r²SCAN+rVV10": 0.7, "optB88-vdW": 0.6, "RPBE": 0.3, "range": "0.40 eV, 73% of their mean size (0.11 eV without RPBE)"}, "reaction_energy_eV": {"rev-vdW-DF2": -0.09, "r²SCAN+rVV10": -0.17, "optB88-vdW": 0.02, "RPBE": 0.37, "range": "0.54 eV, 332% of their mean size (0.19 eV without RPBE)", "signs": "differ, but only by RPBE's"}, "rates": {"about": "By transition-state theory, at kT/h over the highest in free energy of the top and the two sides, with no tunnelling, diffusion or count of equivalent paths. Where two fragments meet, a constant is per site, and is to be multiplied by both coverages. The adsorbate's atoms vibrate harmonically on a rigid slab, with imaginary modes and those under 50 cm⁻¹ raised to that, which understates the entropy of what is loosely bound.", "°C": [200, 300, 400], "forward": {"rev-vdW-DF2_zero_point_change_to_the_top_eV": -0.02, "rev-vdW-DF2_prefactor_over_the_top_at_300_°C_per_s": "1.2e+13", "log10_rate_constant_per_s": {"rev-vdW-DF2": [7.0, 8.1, 8.8], "r²SCAN+rVV10": [5.8, 7.1, 8.0], "optB88-vdW": [6.8, 8.0, 8.8], "RPBE": [8.2, 8.8, 9.4], "range": [2.4, 1.7, 1.4], "range_without_RPBE": [1.2, 1.0, 0.8]}}, "backward": {"rev-vdW-DF2_zero_point_change_to_the_top_eV": 0.02, "rev-vdW-DF2_prefactor_over_the_top_at_300_°C_per_s": "2.1e+14", "log10_rate_constant_per_s": {"rev-vdW-DF2": [6.9, 8.2, 9.2], "r²SCAN+rVV10": [4.8, 6.5, 7.7], "optB88-vdW": [7.8, 9.0, 9.9], "RPBE": [13.0, 13.1, 13.1], "range": [8.2, 6.6, 5.4], "range_without_RPBE": [3.0, 2.5, 2.2]}}}, "in_rev-vdW-DF2": {"apart": {"IrO(acac)*": "Ir to 3 Ir; O to 1 Ir (×2)", "Ir(acac)*": "Ir to 3 Ir; C to 1 Ir; O to 1 Ir", "O*": "O to 3 Ir"}, "along_the_path": {"before": {"eV_against_the_top_on_the_structures_mesh": -0.34, "parting_Ir1–O16_Å": 2.0, "bonded": "Ir to 3 Ir; O to 2 Ir"}, "top": {"eV_against_the_top_on_the_structures_mesh": 0.0, "parting_Ir1–O16_Å": 2.52, "bonded": "Ir to 3 Ir; O to 2 Ir"}, "after": {"eV_against_the_top_on_the_structures_mesh": -0.45, "parting_Ir1–O16_Å": 3.64, "bonded": "Ir to 4 Ir; O to 3 Ir"}}, "at_the_top": {"bonds_to_the_slab_Å": {"Ir1–Ir(s)": [2.46, 2.49, 2.62], "O16–Ir(s)": [2.0, 2.01]}, "own_bonds_Å": {"C2–C6": 1.5, "Ir1–O7": 2.03, "C6–O7": 1.29, "C6–C8": 1.4, "C8–C10": 1.4, "C10–C11": 1.5, "Ir1–O15": 2.02, "C10–O15": 1.29}, "bader_charge_e": -0.53, "bader_charges_e": {"Ir1": 0.65, "C2": 0.02, "C6": 0.73, "O7": -1.05, "C8": -0.04, "C10": 0.71, "C11": 0.03, "O15": -1.05, "O16": -0.75}, "work_function_eV": {"clean": 5.75, "with_it": 4.16}, "d_band_centre_of_the_bonded_atoms_when_clean_eV": -2.13, "largest_move_of_a_slab_atom_Å": 0.16, "wavenumbers_cm-1": "166i 33 38 47 81 87 95 103 125 135 164 172 217 250 266 331 412 443 506 528 592 645 670 779 928 937 1003 1009 1016 1017 1173 1263 1346 1349 1354 1411 1418 1424 1435 1507 1518 2946 2957 3008 3013 3054 3055 3116", "structure_Å": "Ir1 0.00 0.00 1.95; C2 -3.25 1.19 4.53; H3 -4.05 0.73 3.93; H4 -3.48 1.06 5.60; H5 -3.22 2.25 4.27; C6 -1.94 0.54 4.16; O7 -1.52 0.86 2.99; C8 -1.28 -0.33 5.04; H9 -1.74 -0.51 6.01; C10 -0.06 -0.96 4.77; C11 0.60 -1.82 5.82; H12 0.80 -2.81 5.40; H13 -0.02 -1.91 6.72; H14 1.57 -1.37 6.08; O15 0.61 -0.88 3.67; O16 2.48 0.17 1.54; Ir(s) -1.24 -0.94 0.05; Ir(s) 1.61 -0.97 0.13; Ir(s) 0.13 1.59 0.04; Ir(s) 2.93 1.47 0.08"}}, "notes": ["In RPBE the top lies below the reactants or the products, so the barrier is only the rise to the higher of those."], "run_times": ["a search for a fragment's poses with the learned potential PET-MAD (112 atoms): 442 s on 16 vCPUs (AMD EPYC).", "a search for a step's saddles with the learned potential PET-MAD (112 atoms): 1,853 s on 16 vCPUs (AMD EPYC).", "rev-vdW-DF2 search for a saddle and its ends in our DFT code, with the learned potential PET-MAD choosing the steps (112 atoms): 1,511 s on 16 vCPUs (AMD EPYC).", "rev-vdW-DF2 relaxation of a slab in our DFT code (96 atoms): 58 s on 16 vCPUs (AMD EPYC).", "rev-vdW-DF2 single point on a slab in our DFT code, with a search for lower electronic states, 3 runs (96 to 112 atoms): 37 to 463 s each on 16 vCPUs (AMD EPYC).", "r²SCAN+rVV10 single point on a slab in our DFT code, with a search for lower electronic states, 2 runs (96 to 112 atoms): 231 to 276 s each on 16 vCPUs (AMD EPYC).", "optB88-vdW single point on a slab in our DFT code, with a search for lower electronic states, 2 runs (96 to 112 atoms): 67 to 70 s each on 16 vCPUs (AMD EPYC).", "RPBE single point on a slab in our DFT code, with a search for lower electronic states, 2 runs (96 to 112 atoms): 52 to 63 s each on 16 vCPUs (AMD EPYC).", "rev-vdW-DF2 force constants of an adsorbate by finite differences in our DFT code, 3 runs (112 atoms): 682 to 864 s each on 16 vCPUs (AMD EPYC)."]}